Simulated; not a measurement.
{"material": "amorphous SiO₂/largely crystalline HfO₂ with an oxide layer of 75% Ca and 25% Ra", "family": "dipole layers between amorphous silica and largely crystalline hafnia", "design": {"dopant": "Ca", "codopant": "Ra", "share": 25}, "added_cations_1e14_per_cm2": {"Ca": 5.44, "Ra": 1.81}, "method": "Learned potentials made this structure. NEP89 quenched the two films, and PET-MAD relaxed them, and then, with every mass set to 25 u, melted the middle of the stack at 5000 K, held it at 3200 K for 4.5 ps, cooled it to 1400 K in 9 ps and then to 100 K, and relaxed it. r²SCAN at 500 eV (PAW, Γ point, dipole correction) then relaxed it for up to 12 steps, towards 0.12 eV/Å. Atoms tagged 0 stayed where the potentials put them, and those tagged 2 moved as one body. The undoped stacks' and crystalline oxides' values were calculated beforehand in the DFT code, with the same PAW files. A threshold shift is the vacuum step of a blank, which is the same stack with a layer of HfO₂, less this stack's.", "check_against_measurements": "This method missed its check: for six elements, differences between mean shifts were 0.32 V off, where 0.25 was allowed and predicting no change gives 0.44. That supports a large change's direction, and not its size. The other quantities are unchecked. No measured shift was compared for Ca. No measured shift was compared for Ra.", "limits": "There is no silicon channel, gate metal or fixed charge, and the layer was put at the interface by hand. The potentials have no explicit long-range electrostatics. PET-MAD's energies favour large dipoles more than r²SCAN's do, so it probably exaggerates differences between layers. The slab's free faces can set its gap. The melt's height is fixed by an assumed volume for each oxide, which the added thickness mostly repeats.", "note": "This is one small glass. Its step scatters from glass to glass by 0.6 to 1.2 V, depending on the layer, so only the mean of many is a prediction. A state's shares are as the DFT code divides it among the atoms, and another division would give other shares.", "zero_of_the_shifts": "The blank only adds HfO₂ to HfO₂, which should shift nothing, yet its vacuum step lies 0.26 ± 0.05 V from that of the stack with no layer, for an unknown cause. So the zero of these shifts is unsure by about that much, and those from the blank were mostly more negative than the measured ones.", "threshold_shift_of_all_cells_V": {"mean": -1.107, "standard_error": 0.083, "cells": 127, "mean_from_the_stack_with_no_layer": -0.846}, "r2SCAN": {"vacuum_step_hafnia_less_silica_eV": 0.666, "slab_gap_eV": 3.541, "highest_filled_state_shares": {"O": 0.95, "Si": 0.0, "Hf": 0.05, "Ca": 0.0, "Ra": 0.0}, "lowest_empty_state_shares": {"O": 0.68, "Si": 0.26, "Hf": 0.0, "Ca": 0.05, "Ra": 0.0}, "threshold_shift_V": -1.673, "largest_force_left_eV_per_angstrom": 0.349, "dopants": {"Ca": {"effective_coordination_number": 5.45, "oxygen_bond_angstrom": 2.397, "share_of_its_oxygens_on_Si": 0.73, "share_of_its_oxygens_on_Hf": 0.57}, "Ra": {"effective_coordination_number": 7.06, "oxygen_bond_angstrom": 2.877, "share_of_its_oxygens_on_Si": 0.41, "share_of_its_oxygens_on_Hf": 0.94}}, "Si_O_Si_bridges": 37, "oxygens_on_one_Si": 22, "O_O_bonds": 0}, "structure_from_the_learned_potentials": {"cell_angstrom": [10.5, 10.5, 29.0], "elements": "O Si O Si O O O O O O Si O Si O O O O Si O Si O O O Si O O Si O O O O Si Si Si O O Si O Si O O O O O O O Si Si Si O Si O Si Si O Si O O O O Si O Si Si O O O O O O Si O O Hf O O Hf Hf Hf Hf O Hf O O Hf O Hf Hf Hf Hf O Hf O O O Hf O O Hf Hf O O O O O O O O O O O Hf Hf O O O O O Hf O Hf Hf O Hf Hf O O O Hf O O O O O O O Hf O O O O O O O Ca O Ca O Ca Ca Ca O Ra O O Ca O O Ra O", "tags": "0111001110100100101001000110011000001110001100011101000001111011111110112112122221121222211112211221122221221212112122212112111222211211111212111111111111111111", "positions_angstrom": [[3.092, 1.121, 7.705], [1.223, 0.92, 15.233], [5.368, 5.824, 9.846], [7.079, 10.487, 10.916], [2.183, 6.984, 5.914], [3.866, 6.94, 7.955], [1.57, 2.192, 9.722], [0.316, 6.763, 10.702], [0.328, 9.95, 11.554], [9.058, 6.115, 8.623], [1.841, 9.8, 11.198], [5.565, 9.463, 7.547], [1.804, 0.98, 8.671], [0.466, 4.505, 9.462], [3.583, 2.873, 5.891], [0.832, 9.074, 6.553], [9.54, 2.591, 10.49], [8.568, 6.41, 7.113], [2.13, 10.129, 9.538], [7.041, 9.083, 8.108], [3.903, 4.361, 8.188], [8.233, 10.091, 11.91], [1.005, 6.893, 8.226], [4.42, 4.039, 6.674], [9.868, 6.897, 6.224], [6.08, 7.626, 13.794], [6.991, 6.54, 12.99], [9.535, 0.22, 5.544], [8.294, 2.97, 8.174], [7.092, 2.034, 14.787], [3.042, 0.064, 11.891], [8.001, 0.454, 6.077], [0.483, 0.132, 6.279], [3.167, 1.306, 6.1], [6.786, 10.088, 5.339], [8.024, 4.979, 6.49], [8.233, 3.084, 15.278], [1.923, 6.002, 12.719], [3.793, 3.478, 16.014], [7.524, 7.674, 7.355], [7.779, 2.079, 5.899], [0.487, 0.898, 7.726], [6.864, 9.261, 9.711], [0.058, 10.443, 15.799], [7.997, 10.326, 7.606], [5.934, 3.531, 6.881], [3.774, 6.914, 6.31], [8.086, 2.793, 9.773], [0.579, 3.241, 10.489], [8.452, 6.452, 13.592], [7.532, 3.424, 6.822], [0.405, 8.359, 14.062], [3.947, 5.738, 9.061], [5.308, 9.598, 5.95], [4.627, 8.132, 5.599], [0.841, 7.464, 6.702], [4.285, 0.281, 5.532], [6.073, 5.21, 12.49], [5.635, 0.086, 11.584], [2.454, 8.212, 11.201], [6.527, 5.419, 10.912], [4.343, 5.45, 5.846], [0.064, 6.047, 9.251], [1.902, 6.658, 11.303], [7.333, 6.814, 11.309], [9.462, 3.168, 14.248], [0.888, 3.446, 12.038], [2.791, 5.863, 10.165], [7.314, 1.422, 10.12], [1.712, 0.873, 5.468], [10.134, 8.936, 15.324], [2.995, 3.558, 14.59], [3.763, 3.031, 21.654], [6.568, 8.652, 15.519], [7.572, 4.521, 15.544], [8.964, 8.277, 23.608], [1.12, 7.87, 18.278], [10.26, 3.026, 23.237], [2.349, 8.278, 22.136], [5.012, 3.026, 23.238], [6.484, 10.026, 21.846], [3.948, 10.254, 16.548], [4.839, 0.491, 18.365], [9.013, 6.525, 21.651], [6.337, 5.259, 17.101], [8.963, 1.279, 23.608], [10.26, 6.526, 23.236], [10.262, 10.025, 23.237], [7.597, 1.276, 22.133], [0.999, 3.497, 14.201], [2.404, 8.209, 19.994], [1.202, 4.5, 17.815], [4.575, 8.443, 16.301], [9.012, 10.025, 21.651], [3.714, 8.279, 23.612], [3.433, 9.978, 19.574], [6.967, 7.073, 16.621], [3.714, 4.783, 23.613], [2.348, 4.779, 22.137], [3.77, 6.498, 19.499], [4.975, 8.63, 19.503], [0.905, 4.776, 23.659], [3.714, 1.28, 23.611], [8.964, 4.778, 23.609], [1.235, 6.528, 21.848], [2.573, 6.491, 17.809], [9.014, 3.027, 21.65], [6.157, 8.276, 23.657], [2.508, 1.203, 20.008], [6.486, 3.026, 21.848], [4.774, 4.776, 15.943], [5.012, 10.026, 23.238], [6.526, 1.469, 16.639], [7.605, 8.201, 19.931], [6.156, 1.276, 23.659], [6.375, 3.158, 17.957], [1.235, 3.027, 21.849], [1.235, 10.028, 21.848], [7.598, 4.776, 22.133], [7.578, 1.132, 19.806], [2.347, 1.278, 22.137], [8.918, 6.636, 19.534], [7.162, 10.096, 17.365], [7.597, 8.277, 22.133], [6.631, 9.83, 19.261], [10.308, 3.294, 18.643], [2.648, 0.114, 15.112], [3.763, 10.028, 21.653], [5.011, 6.526, 23.237], [6.484, 6.526, 21.846], [3.764, 6.529, 21.652], [0.228, 6.044, 18.771], [10.087, 8.389, 19.369], [0.906, 8.277, 23.661], [1.146, 2.294, 16.053], [0.015, 7.954, 16.587], [8.301, 3.432, 18.804], [4.534, 2.023, 16.142], [8.375, 5.293, 17.883], [0.906, 1.276, 23.661], [0.727, 4.913, 15.875], [6.156, 4.775, 23.659], [5.282, 5.52, 18.805], [7.882, 4.858, 20.128], [4.404, 0.916, 13.377], [8.528, 8.929, 15.083], [9.501, 8.167, 12.289], [8.477, 2.374, 16.797], [4.186, 3.092, 19.373], [4.379, 9.435, 10.212], [9.697, 1.206, 12.475], [7.33, 4.12, 10.355], [2.933, 6.86, 14.88], [3.0, 3.636, 17.442], [2.666, 4.86, 19.938], [9.16, 6.15, 15.697], [1.003, 1.473, 13.728], [2.349, 9.657, 17.832], [10.329, 0.592, 19.18], [5.604, 10.487, 15.28]]}, "structure_after_r2SCAN": {"cell_angstrom": [10.5, 10.5, 29.0], "elements": "O Si O Si O O O O O O Si O Si O O O O Si O Si O O O Si O O Si O O O O Si Si Si O O Si O Si O O O O O O O Si Si Si O Si O Si Si O Si O O O O Si O Si Si O O O O O O Si O O Hf O O Hf Hf Hf Hf O Hf O O Hf O Hf Hf Hf Hf O Hf O O O Hf O O Hf Hf O O O O O O O O O O O Hf Hf O O O O O Hf O Hf Hf O Hf Hf O O O Hf O O O O O O O Hf O O O O O O O Ca O Ca O Ca Ca Ca O Ra O O Ca O O Ra O", "tags": "0111001110100100101001000110011000001110001100011101000001111011111110112112122221121222211112211221122221221212112122212112111222211211111212111111111111111111", "positions_angstrom": [[3.092, 1.121, 7.705], [1.748, 1.132, 14.647], [5.383, 5.856, 9.798], [7.052, 10.549, 10.865], [2.183, 6.984, 5.914], [3.866, 6.94, 7.955], [1.634, 2.172, 9.714], [0.294, 6.504, 10.694], [0.271, 10.062, 11.303], [9.058, 6.115, 8.623], [1.766, 9.654, 11.065], [5.565, 9.463, 7.547], [1.804, 0.98, 8.671], [0.465, 4.402, 9.101], [3.583, 2.873, 5.891], [0.832, 9.074, 6.553], [9.594, 2.664, 10.494], [8.568, 6.41, 7.113], [2.113, 10.064, 9.421], [7.041, 9.083, 8.108], [3.903, 4.361, 8.188], [8.167, 10.175, 11.909], [1.005, 6.893, 8.226], [4.42, 4.039, 6.674], [9.868, 6.897, 6.224], [6.432, 7.736, 13.535], [7.233, 6.534, 12.814], [9.535, 0.22, 5.544], [8.294, 2.97, 8.174], [8.074, 1.945, 14.39], [3.041, -0.195, 11.744], [8.001, 0.454, 6.077], [0.483, 0.132, 6.279], [3.167, 1.306, 6.1], [6.786, 10.088, 5.339], [8.024, 4.979, 6.49], [8.95, 3.17, 15.006], [2.085, 5.868, 12.733], [4.404, 3.647, 15.545], [7.524, 7.674, 7.355], [7.779, 2.079, 5.899], [0.487, 0.898, 7.726], [6.9, 9.245, 9.705], [0.485, 10.599, 14.68], [7.997, 10.326, 7.606], [5.934, 3.531, 6.881], [3.774, 6.914, 6.31], [8.14, 2.795, 9.766], [0.617, 3.296, 10.301], [8.73, 6.408, 13.28], [7.532, 3.424, 6.822], [0.771, 8.281, 13.255], [3.947, 5.738, 9.061], [5.308, 9.598, 5.95], [4.627, 8.132, 5.599], [0.841, 7.464, 6.702], [4.285, 0.281, 5.532], [6.196, 5.271, 12.4], [5.547, 0.228, 11.344], [2.32, 8.059, 10.992], [6.582, 5.428, 10.804], [4.343, 5.45, 5.846], [0.078, 5.956, 9.176], [1.865, 6.51, 11.297], [7.464, 6.782, 11.099], [10.141, 3.417, 13.98], [1.119, 3.856, 11.66], [2.802, 5.746, 10.165], [7.381, 1.418, 10.026], [1.712, 0.873, 5.468], [10.706, 8.984, 14.563], [3.561, 3.656, 14.145], [4.259, 3.215, 21.049], [7.115, 8.814, 15.188], [8.078, 4.494, 15.156], [9.459, 8.461, 23.003], [1.672, 8.078, 17.674], [10.756, 3.21, 22.632], [2.845, 8.463, 21.531], [5.508, 3.211, 22.633], [6.98, 10.211, 21.241], [4.494, 10.55, 15.974], [5.434, 0.64, 17.838], [9.508, 6.71, 21.046], [6.959, 5.335, 16.719], [9.459, 1.463, 23.003], [10.756, 6.71, 22.631], [10.757, 10.21, 22.632], [8.093, 1.461, 21.528], [1.578, 3.94, 13.733], [2.883, 8.419, 19.398], [1.826, 4.682, 17.514], [5.117, 8.723, 15.894], [9.508, 10.21, 21.046], [4.21, 8.464, 23.007], [3.956, 10.178, 18.977], [7.459, 7.215, 16.272], [4.21, 4.967, 23.007], [2.844, 4.964, 21.532], [4.345, 6.748, 18.924], [5.486, 8.754, 18.96], [1.4, 4.961, 23.054], [4.21, 1.464, 23.006], [9.459, 4.962, 23.004], [1.731, 6.713, 21.242], [3.179, 6.723, 17.252], [9.51, 3.211, 21.045], [6.653, 8.46, 23.051], [3.039, 1.385, 19.411], [6.981, 3.21, 21.243], [5.375, 4.947, 15.49], [5.507, 10.21, 22.632], [7.152, 1.574, 16.209], [8.1, 8.35, 19.377], [6.652, 1.46, 23.054], [6.965, 3.301, 17.539], [1.73, 3.211, 21.244], [1.731, 10.213, 21.243], [8.094, 4.961, 21.528], [8.136, 1.393, 19.253], [2.843, 1.462, 21.532], [9.444, 6.819, 18.908], [7.798, 10.203, 16.918], [8.093, 8.461, 21.528], [7.165, 9.981, 18.785], [10.881, 3.547, 18.312], [3.135, 0.261, 14.551], [4.259, 10.212, 21.048], [5.507, 6.71, 22.632], [6.98, 6.71, 21.241], [4.259, 6.714, 21.047], [0.821, 6.295, 18.266], [10.482, 8.613, 18.504], [1.401, 8.461, 23.055], [1.644, 2.241, 15.762], [0.844, 8.186, 15.83], [8.869, 3.456, 18.542], [5.188, 2.211, 15.627], [8.999, 5.452, 17.36], [1.401, 1.46, 23.056], [1.353, 5.064, 15.516], [6.652, 4.96, 23.054], [5.781, 5.613, 18.34], [8.313, 5.062, 19.534], [4.092, 1.401, 12.729], [9.084, 8.899, 14.564], [9.436, 8.238, 11.937], [9.122, 2.494, 16.529], [4.816, 3.333, 18.844], [4.353, 9.346, 10.147], [9.782, 1.172, 12.686], [7.304, 4.088, 10.281], [3.628, 6.992, 14.56], [3.573, 3.756, 16.94], [3.138, 5.053, 19.31], [9.749, 6.234, 15.266], [1.69, 1.866, 13.193], [2.867, 9.906, 17.264], [11.007, 0.842, 18.293], [6.272, 10.677, 14.925]]}, "run_times": ["melt and quench of 2 cells with the learned potential PET-MAD, 64 runs (160 atoms): 3,443 to 6,582 s each on 4 vCPUs (AMD EPYC, Intel Xeon).", "r²SCAN relaxation, 127 runs (160 atoms): 231 to 2,718 s each on 16 vCPUs (AMD EPYC, Intel Xeon).", "HSE06 single point, 4 runs (160 atoms): 812 to 946 s each on 16 vCPUs (Intel Xeon)."]}